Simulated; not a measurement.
{"film": "amorphous In–Ga–Zn oxide (In:Ga:Zn = 2:3:1)", "atoms_in_a_cell": {"In": 24, "Ga": 36, "Zn": 12, "O": 102}, "method": "Plane-wave PAW calculations in our DFT code, on periodic amorphous cells of about 72 metal atoms, which a learned potential quenched and r²SCAN relaxed. The other methods are single points there, and the nuclei are at rest. DD-PBE0 has 1/ε∞ of exact exchange, and HISS is a double range-separated hybrid. DD-RSH-CAM has Thomas and Fermi's range here, counting the d shells, which isn't fitted to ε(q) as the published method's is. In the gaps that share is 0.282 and that range 1.29 Å⁻¹, while for ε∞ DD-PBE0's share is 1.11 over r²SCAN's ε∞ of the cell. The structures are from the one k-point (¼, ¼, ¼), and the levels and masses from a 2×2×2 mesh that includes Γ. Permittivities are by perturbation theory, with the field on a shifted 2×2×2 mesh. The middle of the smooth cutoff is at 540 eV, or 510 in the hybrids and 570 in TASK, and the ageing's trials were at 330.", "film's_making": "The film is modelled by 8 cubic, periodic and stoichiometric cells of 174 atoms, with no surface and no hydrogen of their own. A learned potential cooled each from a melt, at 10 K/ps from 1,900 to 700 K, at no pressure. r²SCAN relaxed the cells to zero pressure, though a cube keeps a shear stress of about 1 GPa, and aged them: it put a vacancy (neutral, and +2) or a proton at each O, or a hydride beside each metal atom, relaxed, undid that and relaxed again, and kept any form that was over 0.04 eV lower with no O–O or metal–metal bond. A wider search can still find lower ones. A sputtered or ALD film isn't made so, and its structure may differ.", "definitions": "The gap is from the highest filled level to the lowest empty one. The former is a localised tail state, so it isn't a Tauc gap. An edge's zero is the electrostatic potential within 0.5 Å of the O nuclei, less the free atom's, as a mean. It depends on the PAW datasets, so only changes between films in one method mean anything. Those aren't band offsets, since the zero moves with O's neighbours, as a core level does. The mass is the mean of three at the conduction band's minimum, with no carriers. The ions' part is harmonic and at fixed strain, and one soft mode can raise it greatly, so a film's is its cells' median. A metal atom is bonded to each O within 2.65 Å for In, 2.4 for Ga and 2.5 for Zn. The number of atoms that a state is spread over is the inverse of the sum of their shares' squares. Bragg strength is the mean of the three largest |⟨exp(ik·r)⟩|², and crystal-like atoms are counted by Steinhardt's q₆, each for the more ordered of the cations and the anions. A cell that passed 0.35 or 25% was dropped.", "known_errors": "In one cell of InGaZnO₄, Γ alone gave gaps within 0.05 eV (1.1%) of this mesh's in r²SCAN, TASK, HSE06, PBE0, DD-RSH-CAM and G₀W₀, and finer meshes raised r²SCAN's ε∞ by 0.4%. G₀W₀'s gap there, at Γ, was 21% wider from HSE06 than from r²SCAN. Before any ageing, eight cells of InGaZnO₄ that were three times as large had mean gaps at Γ 11 ± 4% narrower in r²SCAN and 7 ± 2% in HSE06 than eight of this size (with standard errors). So the gap isn't converged in size, probably since a larger cell holds a deeper tail state. In r²SCAN those cells were 1.3 ± 0.8% denser, and their mean bonds 0.1 to 0.2% longer. For ten cells drawn at random across the films, r²SCAN in VASP (at 600 eV, with its own PAW datasets) gave gaps at Γ 1.2 to 2.7% narrower than our DFT code's, and pressures of 0.8 to 1.1 GPa, which our DFT code's stiffnesses turn into 0.8 to 1.2% more volume. With harder datasets, at 750 eV and Γ alone, one of them had −0.6 GPa.", "lab_check": "Against measured films, r²SCAN's densities of InGaZnO₄, In₂O₃ and Ga₂O₃ were 2.3% off and the peaks of six bond lengths 0.9% (root mean squares), within our bars of 5 and 2%. Ten measured gaps, of eight compositions from In:Ga:Zn 1:0:1 to Ga₂O₃, were compared with the nearest of ours. On average HSE06's were 21% too narrow, which misses our bar of 15%, r²SCAN's 56%, TASK's 25% and those of G₀W₀ on r²SCAN 6%, while HISS's were 8% too wide, DD-PBE0's 9% and DD-RSH-CAM's 34%. A measured gap is an extrapolated onset, which leaves out the tail states that set these. HSE06's changes with composition were off by 18% of the measured changes (0.14 eV), within our bar of 50%. With no bar set, for InGaZnO₄ and Ga₂O₃ the root of DD-PBE0's ε∞ was 3 to 5% under the refractive index at 620 to 980 nm, and that ε∞ with the ions' part was 1 and 10% over the static permittivity. The masses and edges weren't checked.", "cell": 8, "structure_in_r²SCAN": {"cube's_side_Å": 12.9229, "positions_Å": ["In 4.404 11.426 12.321", "In 7.748 9.900 11.597", "In 1.619 3.593 10.267", "In 6.172 1.056 4.504", "In 4.827 8.954 9.674", "In 7.059 4.074 10.265", "In 12.429 1.290 5.511", "In 3.318 0.670 5.994", "In 6.413 9.135 1.816", "In 8.864 7.236 9.427", "In 1.627 8.331 11.401", "In 8.966 3.466 4.691", "In 0.480 7.753 5.949", "In 4.485 11.581 2.897", "In 1.715 4.116 6.814", "In 5.481 7.935 4.588", "In 12.402 0.643 11.384", "In 4.164 3.765 3.210", "In 1.082 6.204 1.826", "In 10.497 9.594 6.217", "In 9.567 0.304 3.505", "In 4.381 3.591 8.385", "In 8.642 6.706 5.637", "In 11.141 6.080 3.311", "Ga 7.306 2.395 1.914", "Ga 5.920 4.682 5.366", "Ga 7.496 9.021 7.301", "Ga 12.451 6.040 9.237", "Ga 2.368 6.799 8.281", "Ga 11.961 2.744 8.549", "Ga 12.511 0.789 2.087", "Ga 7.060 12.303 1.277", "Ga 0.147 9.452 8.491", "Ga 11.130 8.455 10.883", "Ga 2.908 9.090 1.155", "Ga 2.921 6.239 4.756", "Ga 11.815 4.952 6.149", "Ga 4.367 0.451 9.743", "Ga 9.882 10.603 9.129", "Ga 5.261 1.804 12.580", "Ga 2.702 1.185 1.426", "Ga 9.680 0.850 9.620", "Ga 7.231 1.808 7.627", "Ga 1.001 11.408 5.953", "Ga 5.548 11.771 7.706", "Ga 9.660 9.078 2.836", "Ga 9.502 4.296 0.796", "Ga 9.161 4.233 7.787", "Ga 8.475 12.190 6.824", "Ga 7.442 6.753 12.402", "Ga 12.151 12.507 8.327", "Ga 3.288 9.503 6.792", "Ga 4.365 5.994 11.075", "Ga 2.842 4.096 0.247", "Ga 12.340 10.753 3.566", "Ga 5.701 6.597 7.979", "Ga 1.560 11.555 10.461", "Ga 1.077 3.428 3.715", "Ga 12.156 8.824 1.002", "Ga 7.209 12.594 10.724", "Zn 1.236 11.343 0.685", "Zn 9.241 1.031 12.759", "Zn 12.547 3.464 0.047", "Zn 10.415 11.563 0.907", "Zn 1.920 1.159 8.358", "Zn 10.574 3.988 10.708", "Zn 4.766 6.593 1.520", "Zn 2.287 9.162 3.996", "Zn 7.871 6.068 2.726", "Zn 11.367 3.103 2.901", "Zn 6.213 4.508 0.454", "Zn 7.369 10.867 4.231", "O 10.526 1.985 4.416", "O 1.770 7.766 0.553", "O 2.867 10.272 2.590", "O 9.374 7.275 3.347", "O 7.973 5.954 10.870", "O 5.395 5.360 9.641", "O 4.080 7.499 8.187", "O 12.272 6.406 4.979", "O 10.919 3.826 7.471", "O 1.043 7.069 9.654", "O 0.691 0.037 9.473", "O 0.161 10.176 1.908", "O 5.668 10.161 11.095", "O 7.427 8.424 0.109", "O 6.105 12.684 9.215", "O 3.567 2.371 0.195", "O 3.346 2.050 9.622", "O 5.403 3.024 4.760", "O 3.633 7.674 10.898", "O 4.195 0.352 4.211", "O 1.118 4.617 0.479", "O 4.030 12.911 7.821", "O 3.561 8.343 5.321", "O 6.319 7.199 2.751", "O 12.839 5.746 7.483", "O 8.135 10.014 2.650", "O 6.229 2.680 8.860", "O 9.310 8.586 11.085", "O 0.494 11.835 11.897", "O 5.367 0.381 11.469", "O 7.633 11.837 12.422", "O 12.408 4.358 9.978", "O 11.510 9.743 9.616", "O 9.854 4.436 2.643", "O 8.098 3.186 6.643", "O 6.096 3.763 2.169", "O 7.082 10.857 7.010", "O 12.460 8.533 12.118", "O 10.464 9.610 1.209", "O 7.933 1.946 3.603", "O 9.128 8.991 8.251", "O 12.629 12.111 4.835", "O 2.025 7.173 3.454", "O 2.529 2.575 2.635", "O 0.164 1.785 3.591", "O 0.082 3.514 5.580", "O 11.649 2.169 1.248", "O 8.694 12.107 4.997", "O 11.358 12.329 2.590", "O 6.522 12.398 3.179", "O 3.258 2.665 6.815", "O 8.315 11.140 9.963", "O 7.543 5.181 4.577", "O 10.957 6.845 9.919", "O 5.678 9.893 3.898", "O 8.620 2.699 0.682", "O 6.093 3.302 11.919", "O 2.630 4.876 8.682", "O 6.303 1.135 1.050", "O 4.546 8.401 1.219", "O 10.840 9.773 4.109", "O 8.643 8.783 5.680", "O 1.399 9.818 9.884", "O 2.799 11.064 5.888", "O 4.624 10.126 7.920", "O 6.690 7.999 8.893", "O 1.126 0.254 1.342", "O 10.114 5.125 5.302", "O 2.631 10.202 12.614", "O 3.618 5.097 1.621", "O 2.472 4.392 4.483", "O 3.116 4.685 11.444", "O 11.087 2.017 10.060", "O 12.132 7.202 1.865", "O 8.851 12.803 1.604", "O 5.701 10.986 1.098", "O 8.686 0.721 8.032", "O 6.523 7.531 6.373", "O 6.555 0.500 6.484", "O 8.675 6.007 7.667", "O 3.321 12.026 10.533", "O 5.520 4.969 7.102", "O 0.658 2.365 11.692", "O 10.831 12.313 9.615", "O 2.134 6.231 6.415", "O 4.716 5.835 4.445", "O 8.397 1.104 10.897", "O 10.806 12.910 12.523", "O 11.682 1.133 7.452", "O 0.049 11.077 7.531", "O 12.764 4.578 2.897", "O 1.325 0.467 6.479", "O 3.769 12.672 1.153", "O 8.061 5.538 0.808", "O 1.727 8.656 7.486", "O 10.053 11.298 7.321", "O 5.596 6.147 12.533", "O 10.835 4.414 12.533", "O 8.991 3.745 9.552", "O 11.951 8.535 7.209", "O 0.860 2.803 8.383", "O 0.609 9.665 4.848"], "greatest_shear_stress_from_being_held_cubic_GPa": 1.2}, "network_in_r²SCAN": {"percent_of_atoms_by_their_number_of_bonds": {"In": {"5": 42, "6": 54, "7": 4}, "Ga": {"4": 56, "5": 44}, "Zn": {"4": 83, "5": 17}, "O": {"3": 62, "4": 38}}, "bonds'_quartiles_Å": {"In–O": [2.109, 2.158, 2.224], "Ga–O": [1.844, 1.878, 1.922], "Zn–O": [1.945, 2.001, 2.07]}, "percent_of_linked_polyhedra_that_share": {"a corner": 82, "an edge": 18, "a face": 0}, "radius_of_a_cell's_widest_void_to_the_nuclei_Å": 2.6, "Bragg_strength": 0.12, "percent_of_crystal-like_atoms": 1, "mean_Bader_charges_e": {"In": 1.96, "Ga": 1.96, "Zn": 1.32, "O": -1.31}}, "edge_states_in_HSE06": {"highest_filled": {"atoms_that_it_is_spread_over": 3, "percent_on": {"In": 1, "Ga": 1, "Zn": 8, "O": 90}}, "lowest_empty": {"atoms_that_it_is_spread_over": 148, "percent_on": {"In": 24, "Ga": 18, "Zn": 7, "O": 52}}}, "warnings_on_these_values": ["permittivities: soft_polar_mode"], "values": {"gap, in eV": {"r²SCAN": 1.4, "TASK": 2.35, "HSE06": 2.5, "HISS": 3.47, "DD-PBE0": 3.52, "DD-RSH-CAM": 4.26, "G₀W₀ on r²SCAN": 2.93}, "valence edge against a reference at the O atoms, in eV": {"r²SCAN": -10.07, "TASK": -10.54, "HSE06": -10.88, "HISS": -11.92, "DD-PBE0": -11.52, "DD-RSH-CAM": -12.29}, "conduction edge against a reference at the O atoms, in eV": {"r²SCAN": -8.67, "TASK": -8.2, "HSE06": -8.38, "HISS": -8.45, "DD-PBE0": -8.01, "DD-RSH-CAM": -8.02}, "electron's effective mass, in m₀": {"r²SCAN": 0.239, "TASK": 0.296, "HSE06": 0.262}, "optical permittivity ε∞": {"r²SCAN": 3.98, "DD-PBE0": 3.62}, "ions' part of the static permittivity": {"r²SCAN": 13.3}, "density, in g/cm³": {"r²SCAN": 5.91}, "mean In–O bond, in Å": {"r²SCAN": 2.189}, "mean Ga–O bond, in Å": {"r²SCAN": 1.902}, "mean Zn–O bond, in Å": {"r²SCAN": 2.013}, "mean number of bonds of In": {"r²SCAN": 5.62}, "mean number of bonds of Ga": {"r²SCAN": 4.44}, "mean number of bonds of Zn": {"r²SCAN": 4.17}, "mean number of bonds of O": {"r²SCAN": 3.38}}, "ageing_in_r²SCAN": {"trials": 743, "of_which_lowered_the_cell": 12, "lower_forms_taken": 8, "each_cell's_fall_in_energy_eV": [1.3], "like_trials_afterwards_at_random_sites": 24, "falls_of_over_0.04_eV_in_those": []}, "note_on_the_runs": "A run of the ageing, or of its test, holds dozens to hundreds of relaxations, of which only the longest gives the steps and atoms below. A figure in a warning there is one run's.", "run_times": ["anneals by molecular dynamics, and relaxations with a learned potential, and not DFT, 7 runs (174 atoms): 126 to 1,108 s each on one shared H100.", "r²SCAN relaxation of the atoms and the volume, in our DFT code, 2 runs (174 atoms): 42 to 44 s each on 16 vCPUs (AMD EPYC).", "r²SCAN relaxations that age the cell, in our DFT code, 3 runs (173 to 175 atoms): 489 to 1,214 s each on one H200.", "r²SCAN relaxation of the atoms and the volume, in our DFT code (174 atoms): 14 s on one H200.", "permittivities by perturbation theory, in r²SCAN and then DD-PBE0, in our DFT code (174 atoms): 187 s on one H200.", "single points in r²SCAN, TASK, HSE06, HISS, DD-PBE0, DD-RSH-CAM, with the search for lower states, in our DFT code (174 atoms): 197 s on one H200.", "G₀W₀ on r²SCAN, in our DFT code (174 atoms): 37 s on one H200.", "effective masses by perturbation theory, in r²SCAN, TASK and HSE06, in our DFT code (174 atoms): 25 s on one H200.", "r²SCAN relaxations that test the cell's ageing, in our DFT code (173 atoms): 100 s on one H200."]}